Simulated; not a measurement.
{"formula": "CuCoO3", "space_group": "R-3", "property": "altermagnetism and spin splitting", "method": {"name": "r²SCAN+U (U = 3 eV on Cu and 2.3 eV on Co)", "program": "dft", "known_error": "Its classing of a given order agreed with a second analysis for all 137 antiferromagnets in our tests, so it is as sure as the calculated order and structure."}, "notes": ["The remaining notes are on the crystal's structure and ground state.", "In our tests on ten oxides and oxychlorides of divalent Cu, the gap in r²SCAN with a U missed measured ones by 0.4 eV on average, and was from 1.0 too narrow to 0.4 too wide.", "r²SCAN+U can choose the wrong magnetic order, or give one to a crystal that really has none.", "Where Cu is beyond divalent, the gap and the moments can be false: r²SCAN with a U gave both to LaCuO₃, whose films are paramagnetic metals (Wang et al., arXiv:2504.07369, 2025)."], "values": {"is_altermagnet": false, "largest_spin_moment_within_a_sphere_μB": 0.9}, "structure": {"cell": {"a": 4.85, "c": 13.247}, "sites": [["Cu", "6c", 0, 0, 0.1467], ["Co", "6c", 0, 0, 0.344], ["O", "18f", 0.0106, 0.3095, 0.2533]], "relaxed_in": "r²SCAN+U (U = 3 eV on Cu and 2.3 eV on Co)", "starting_structure": "a calculated one from the Open Quantum Materials Database"}, "ground_state": {"method": "r²SCAN+U", "program": "dft", "energy_above_hull_meV_per_atom": 86, "magnetic_order": "antiferromagnetic"}, "notes_on_the_results": {"notes": ["In the calculated order, spins are opposed in all of the Cu–Cu pairs at 2.85 Å and in all at 3.89 Å. The real crystal's pattern can be another.", "It isn't an altermagnet, since an inversion takes one spin's atoms to the other's, which makes the two spins' bands the same at every k-point. None of the orders that were searched is one."]}}